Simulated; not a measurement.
{"formula": "MnTiF6·6H2O", "space_group": "R-3", "property": "lattice thermal conductivity", "of": {"temperature_K": 600}, "method": {"name": "the phonons' Boltzmann equation by relaxation times, with three-phonon and isotope scattering but none by spins, and wave-like tunnelling between branches, on forces from r²SCAN+U+rVV10", "program": "The DFT code and phono3py 4.13, with our own scripts for the force constants", "known_error": "In our tests near 300 K, some in PBEsol, crystals that were too anharmonic for this method or had imaginary modes came out at 0.3 to 4 times the measured value."}, "notes": ["The forces are those of the ferromagnetic state that was calculated, at 0 K. Heat that the spins carry is left out, and so is their scattering of phonons. That scattering would lower the lattice's part, above all where the spins are disordered. In our test at 300 K, MnF₂, MnO and MnTe, and NiO and Fe₂O₃ with a U, came out at 0.7 to 1.4 times their measured conductivities, but Cr₂O₃ at 3.4 times.", "Hydrogen's zero-point motion is large, and its effect on the force constants is left out.", "Wavevectors q are in the reciprocal axes of the conventional cell.", "The remaining notes are on the crystal's structure and ground state.", "In our tests on oxides of divalent Mn or Ni, the gap in r²SCAN with a U was mostly too narrow, by up to 1.8 eV.", "r²SCAN+U+rVV10 can choose the wrong magnetic order, or give one to a crystal that really has none."], "caution": "Some of these results are doubtful; see the notes after them.", "values": {"conductivity_W_per_m_K": null}, "structure": {"cell": {"a": 9.576, "c": 9.806}, "sites": [["Mn", "3a", 0, 0, 0], ["Ti", "3b", 0, 0, 0.5], ["O", "18f", -0.0007, 0.1855, 0.1259], ["H", "18f", -0.0356, 0.1658, 0.2205], ["H", "18f", 0.0376, 0.4587, 0.7835], ["F", "18f", 0.0942, 0.9091, 0.6097]], "relaxed_in": "r²SCAN+U+rVV10 (U = 1.7 eV on Mn and 1.4 eV on Ti)", "starting_structure": "a measured one from the Crystallography Open Database"}, "ground_state": {"method": "r²SCAN+U+rVV10", "program": "dft", "energy_above_hull_meV_per_atom": 0, "magnetic_order": "ferromagnetic", "kind_of_order_is_decided_in_this_method": false}, "notes_on_the_results": {"notes": ["The conductivity isn't settled, since the fitted force constants give imaginary phonons, among them one of 24i cm⁻¹ at q = (0, 0, 1), a wave that triples the cell (in the Brillouin zone of R-3), moving the atoms mostly perpendicular to c, with 88% of its kinetic energy on F, so the crystal may be unstable at 0 K in this method, though the error from the fit or the k-points can be as large in a soft mode.", "With the imaginary modes simply left out, phono3py gives 1.4 W/(m K) at 600 K, as a mean over directions, with principal values from 1.4 to 1.5. That is by relaxation times and tunnelling, and without four-phonon scattering. It may be far off, and counts as no value. In our test in DFT, five real crystals with modes of up to 110i cm⁻¹ came out at 0.3 to 1.9 times their measured conductivities.", "In its harmonic spectrum, by frozen waves, a mode at Γ or on the zone's boundary is too soft, beside the calculation's noise, to be sure of its frequency or that it's real.", "The remaining notes are on the crystal's structure and ground state.", "The crystal's relaxation moved far from the starting structure.", "Its volume ends 5% smaller than in the measured structure from which it began. The calculation leaves out thermal and zero-point expansion.", "The magnetic order is undecided, since the lowest states are too close to rank with confidence."]}, "run_times": {"this_property": ["Drawing of randomly displaced supercells: 2 s on 4 vCPUs (AMD EPYC).", "r²SCAN+U+rVV10 single point, 58 runs (spin-polarised): from 8 s (78 atoms, 4 k-points) to 46 s (130 atoms, 2×2×2 k-mesh) on 16 vCPUs (Intel Xeon), summing to 20 min.", "PBEsol+U single point (26 atoms, 54 k-points, spin-polarised): 6 s on 4 vCPUs (AMD EPYC).", "PBEsol+U relaxation, 2 runs (26 atoms, spin-polarised): 10 s (160 k-points, 2 steps) and 16 s (54 k-points, 11 steps) on 16 vCPUs (Intel Xeon).", "PBEsol+U single point with band energies, 2 runs (26 atoms, 160 k-points, spin-polarised): 8 s (bands at 10 k-points) and 31 s (bands at 62 k-points) on 16 vCPUs (Intel Xeon).", "PBEsol+U DFPT permittivity and Born charges with their ground state (26 atoms, 54 k-points, further k-points of its own for the field's response, spin-polarised): 22 s on 16 vCPUs (Intel Xeon).", "phono3py, harmonic phonons, after a fit of force constants to given forces (26 atoms, 375 q-points): 2.1 min on 16 vCPUs (Intel Xeon).", "phono3py, phonon Boltzmann transport by relaxation times with three-phonon scattering, after a fit of force constants to given forces (26 atoms, 375 q-points): 6.8 min on 16 vCPUs (Intel Xeon).", "Together these used 8.1 vCPU-hours."]}}